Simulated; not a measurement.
{"formula": "NiH6I2", "space_group": "C2/m", "property": "spin–orbit splittings at the band edges", "method": {"name": "r²SCAN with spin–orbit coupling", "program": "dft", "known_error": "In our tests on 11 semiconductors with no atom heavier than tellurium, r²SCAN's split-off energies were typically 5% under the measured ones (in Carrier and Wei, arXiv:cond-mat/0403409), while its gaps are usually too narrow, and its spin splittings have had only one test against measurement (Sakano et al., arXiv:1205.3005)."}, "notes": ["The bands, and so the gap, were made self-consistent with spin–orbit coupling, with no atom moved.", "The crystal has an inversion, which with time reversal keeps every level twofold, so no band's spins are split.", "Coordinates of k are in the reciprocal axes of the conventional cell."], "caution": "The crystal's structure or ground state is in some doubt; see the notes after the results.", "structure": {"cell": {"a": 5.858, "b": 15.369, "c": 3.647, "beta": 90.78}, "sites": [["Ni", "2a", 0, 0, 0], ["H", "4i", 0.4358, 0, 1.0017], ["H", "8j", 0.0351, 0.3097, 0.086], ["I", "4h", 0, 0.1102, 0.5]], "relaxed_in": "r²SCAN+rVV10", "starting_structure": "a calculated one from the Alexandria database"}, "values": {"r²SCAN_gap_without_the_coupling_eV": 0.67, "r²SCAN_gap_with_the_coupling_eV": 0.67, "valence_top_at": "zone-boundary point k = (0, 0, 0.5)", "conduction_bottom_at": "near k = (0.4, 0, −0.23)", "valence_spin_splitting_meV": 0, "valence_spin_splitting_coefficient_α_eV_Å": 0, "conduction_spin_splitting_meV": 0, "conduction_spin_splitting_coefficient_α_eV_Å": 0}, "ground_state": {"method": "r²SCAN+rVV10", "program": "dft", "energy_above_hull_meV_per_atom": 96, "magnetic_order": "none"}, "notes_on_the_results": {"notes": ["Without the coupling, neither edge is a threefold level that lies clear of the other bands, so no split-off energy is given.", "The remaining notes are on the crystal's structure and ground state.", "At its size, the gap in r²SCAN+rVV10 is typically 20 to 40% too narrow, by our tests, and can be under half the real one."]}, "run_times": {"this_property": ["r²SCAN single point, 2 runs (9 atoms): 8 s (60 k-points) and 17 s (240 k-points) on 4 vCPUs (Intel Xeon).", "r²SCAN single point with band energies (9 atoms, 168 k-points, bands at 233 k-points): 7 s on 16 vCPUs (Intel Xeon).", "r²SCAN single point with band energies, 2 runs (9 atoms, 168 k-points): 13 s (bands at 56 k-points) and 13 s (bands at 34 k-points) on 4 vCPUs (Intel Xeon).", "r²SCAN+SOC single point with band energies (9 atoms, 105 k-points, with a search for the band edges over many further k-points): 7 s on 16 vCPUs (AMD EPYC).", "Together these used 7.1 vCPU-minutes."]}}